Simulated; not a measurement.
{"formula": "ZnO", "space_group": "P6_3mc", "property": "Bader charges", "method": {"name": "r²SCAN, with Bader's analysis of the density", "program": "our DFT code", "known_error": "In our tests on over 100 crystals, our DFT code's and VASP's mean charges of an element differed by 0.01 e in the median, and by about 0.3 e at most, in perchlorates, where our DFT code's match a calculation with all the electrons."}, "notes": ["A Bader charge is not an oxidation state: in a salt it's usually smaller, and in an alloy it also counts how the atoms share the space.", "Our own script averages the atoms' charges, and gives any maximum of the density on a bond between two like atoms of a non-metal or metalloid to those atoms.", "The remaining notes are on the crystal's structure and ground state.", "A crystal with this formula and space group has been made, but this one began from another, predicted structure, and needn't have the same arrangement of atoms.", "The gap of an oxide of Zn, Cd, In or tetravalent Sn in r²SCAN is often half the real one."], "structure": {"cell": {"a": 3.226, "c": 10.473}, "sites": [["Zn", "2a", 0, 0, 0], ["Zn", "2b", "1/3", "2/3", 0.2502], ["O", "2a", 0, 0, 0.1887], ["O", "2b", "1/3", "2/3", 0.4385]], "relaxed_in": "r²SCAN", "starting_structure": "a calculated one from the Open Quantum Materials Database"}, "values": {"mean_charges_e": {"Zn": 1.28, "O": -1.28}, "mean_basin_volumes_Å3": {"Zn": 10.5, "O": 13.1}}, "ground_state": {"method": "r²SCAN", "program": "our DFT code", "energy_above_hull_meV_per_atom": 0, "magnetic_order": "none"}, "run_times": {"this_property": ["Our DFT code, r²SCAN single point with Bader charges (8 atoms, 576 k-points): 11 s on 4 vCPUs (AMD EPYC)."]}}